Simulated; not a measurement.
{"formula": "Sc7Sn3", "space_group": "Immm", "property": "magnetic ground state among collinear orders", "method": {"name": "r²SCAN", "program": "dft", "known_error": "On metals with no moment on V to Ni or in an f shell in our tests, it told rightly whether a magnet has a net moment or is an antiferromagnet in 4 of 7, gave moments to 7 of 18 that have no magnetic order, and made weak magnets' moments several times too large. Its competing phases and elements may have used any of our builds. Put on one zero, their energies agreed within 0.13 meV per atom in nine of ten, but about one magnetic run in fifty ended in another state."}, "notes": ["The moments are spins alone, and a site's is that within a sphere whose radius is about 0.4 of its atom's shortest bond.", "A label such as Sc1 counts that element's sites, in the structure's order.", "The values with spin–orbit coupling rest on a further run, with no atom moved and the spins started along c. All the others leave it out.", "The polarisation is averaged over about 0.1 eV.", "r²SCAN can give a metal moments that are too large, or that the real one lacks, and can choose the wrong order."], "caution": "Some of these results are doubtful; see the notes after them.", "structure": {"cell": {"a": 4.865, "b": 6.238, "c": 15.075}, "sites": [["Sc", "2a", 0, 0, 0], ["Sc", "4j", 0.5, 0, 0.3021], ["Sc", "8l", 0, 0.2506, 0.3931], ["Sn", "2d", 0.5, 0, 0.5], ["Sn", "4i", 0, 0, 0.1978]], "relaxed_in": "r²SCAN", "starting_structure": "a calculated one from the Alexandria database"}, "values": {"magnetic_order": "ferromagnetic", "kind_of_order_is_decided_in_this_method": true, "net_moment_μB_per_formula_unit": 6.04, "magnetisation_T": 0.31, "site_moments_μB": {"Sc1": 0.53, "Sc2": 0.45, "Sc3": 0.67, "Sn1": -0.1, "Sn2": -0.07}, "spin_polarisation_at_fermi_level_percent": 38, "with_spin_orbit": {"sizes_of_spin_moments_μB": {"Sc": {"from": 0.45, "to": 0.67}}, "net_spin_moment_μB_per_formula_unit": 6.04}, "without_it_on_the_same_k_points": {"sizes_of_spin_moments_μB": {"Sc": {"from": 0.45, "to": 0.67}}, "net_spin_moment_μB_per_formula_unit": 6.04}, "list_of_orders": [{"order": "parallel spins", "energy_meV_per_magnetic_atom": 0}, {"order": "spins opposed in none of the Sc3–Sc3 pairs at 3.11 Å, none of the Sc2–Sc3 pairs at 3.20 Å, none of the Sc3–Sc3 pairs at 3.22 Å, none of the Sc1–Sc3 pairs at 3.31 Å and all of the Sc2–Sc3 pairs at 3.33 Å", "energy_meV_per_magnetic_atom": 10.1}, {"order": "spins opposed in none of the Sc3–Sc3 pairs at 3.11 Å, none of the Sc2–Sc3 pairs at 3.20 Å, all of the Sc3–Sc3 pairs at 3.22 Å, half of the Sc1–Sc3 pairs at 3.31 Å and all of the Sc2–Sc3 pairs at 3.33 Å (0.2 to 0.6 μB on Sc)", "energy_meV_per_magnetic_atom": 38}]}, "ground_state": {"method": "r²SCAN", "program": "dft", "energy_above_hull_meV_per_atom": 34}, "notes_on_the_results": {"notes": ["By their coarse meshes of k-points, the list's energies can be several meV off.", "The crystal's relaxation moved far from the starting structure.", "The crystal's relaxation began in space group C2/m with 10 atoms in the primitive cell, and ended within 0.03 Å of the higher symmetry of space group Immm.", "This is the lowest state found from 24 collinear starts. The list's distances and energies, per Sc, are from rougher runs with fewer k-points, on the structure relaxed from parallel spins. With the two compared states relaxed and with the full k-points, the best other state lies 9.0 meV per Sc higher. The list leaves out further states, from +38 up."]}}